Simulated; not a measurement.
{"formula": "Cr2AlC", "space_group": "P6_3/mmc", "property": "the elastic constants, and the bulk, shear and Young's moduli", "method": {"name": "small strains, starting from the crystal as relaxed in RPBE", "program": "our DFT code", "run_in": "RPBE", "as_run": ["Our DFT code strained the relaxed crystal, in RPBE."], "in_general": "The cell is strained slightly along each independent direction, its atoms are relaxed, and the elastic constants are read from the stresses, in the ground state's own method and magnetic order. The moduli are Hill's means for a dense polycrystal at 0 K. They say how a perfect crystal gives at first, and nothing of when it yields or breaks. Our DFT code, VASP or ABINIT gives the forces and stresses, and our own scripts fit the constants to them. Outside our DFT code they also relax the atoms, and they correct VASP's stress for its cutoff."}, "notes": ["Our DFT code strained the relaxed crystal, in RPBE."], "values": {"bulk_modulus_in_GPa": 164, "shear_modulus_in_GPa": 125, "Young's_modulus_in_GPa": 299}, "structure": {"cell": {"a": 2.869, "c": 12.818}, "sites": [["Cr", "4f", "1/3", "2/3", 0.5843], ["Al", "2c", "1/3", "2/3", 0.25], ["C", "2a", 0, 0, 0]], "relaxed_in": "RPBE", "starting_structure": "a calculated one from the Materials Project"}, "notes_on_the_results": {"notes": ["Elastic constants in GPa (atoms relaxed under strains of about 2%, x along a and y in the plane of a and b, averaged over magnetic domains): C₁₁ = 327, C₁₂ = 64.1, C₁₃ = 88.0, C₃₃ = 339, C₄₄ = 121.", "A polycrystal, by Hill's mean: bulk modulus 164 GPa, shear modulus 125 GPa, Young's modulus 299 GPa, Poisson's ratio 0.20."]}, "run_times": {"this_calculation": ["Our DFT code, RPBE relaxation in a fixed cell for the elastic constants, 7 runs (16 atoms, 2,016 k-points, spin-polarised): from 63 s (3 steps) to 4.7 min (4 steps) on 16 vCPUs (AMD EPYC), summing to 20 min."]}}